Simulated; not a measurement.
{"formula": "CsRh5Te8", "space_group": "C2/m", "property": "relaxed structure and formation energy", "method": {"name": "r²SCAN+rVV10", "program": "dft"}, "notes": ["A learned potential took the relaxation's first steps, and DFT finished it. No distortion of lower symmetry was looked for, except any that an order of spins or orbitals brings, so the crystal may be unstable against one.", "The values with spin–orbit coupling rest on a further run, with no atom moved. All the others leave it out.", "The hull is built from a list of measured and predicted phases of these elements, in the same method. Most of those were relaxed by a learned potential and then loosely by DFT, which in a few left the potential's cell as it was.", "In our tests the cohesive energies of 22 transition metals missed by 0.4 eV per atom on average, and a compound carries its elements' errors in proportion.", "The states at the Fermi level are averaged over about 0.1 eV.", "A label such as Rh1 counts that element's sites, in the structure's order.", "The formation energy is relative to bcc Cs, fcc Rh and trigonal Te.", "Our list of phases has no other structure of this formula, so none was compared."], "values": {"formation_energy_eV_per_atom": -0.535, "energy_above_hull_meV_per_atom": 12, "cohesive_energy_eV_per_atom": 4.1, "band_gap_eV": 0.0, "states_at_fermi_level_per_eV_per_atom": 0.34, "unenhanced_sommerfeld_coefficient_mJ_per_K2_per_mol_of_atoms": 0.79, "density_g_per_cm3": 7.68, "volume_Å3_per_atom": 25.77, "magnetic_order": "none", "formation_energy_with_spin_orbit_eV_per_atom": -0.53, "band_gap_with_spin_orbit_eV": 0.0, "states_at_fermi_level_with_spin_orbit_per_eV_per_atom": 0.33, "dimensions_of_bonding": 3, "is_polar": false, "nearest_neighbours_Å": {"Rh–Te": 2.62, "Cs–Te": 3.76}, "neighbours": {"Cs": "10 Te (4 at 3.76, 2 at 3.82 and 4 at 4.15 Å) and 2 Cs at 4.00 Å", "Rh1": "6 Te at 2.66 Å [RhTe₆ octahedron, angles 83 to 97°]", "Rh2 and Rh3": "6 Te at 2.62 to 2.77 Å and 1 Rh at 2.97 Å [RhTe₆ octahedron, angles 82 to 100°]", "Te1": "4 Rh (1 at 2.63, 2 at 2.66 and 1 at 2.75 Å) and 1 Cs at 3.82 Å", "Te2": "5 Rh (1 at 2.66, 2 at 2.70 and 2 at 2.77 Å)", "Te3 and Te4": "3 Rh at 2.62 to 2.66 Å and 2 Cs at 3.76 to 4.15 Å"}, "lowest_mixture_of_other_formulas": [{"formula": "CsRh4Te8", "space_group": "C2/m", "share_of_atoms": 0.655, "formation_energy_eV_per_atom": -0.58, "structure_is_from": "our own calculations"}, {"formula": "RhTe", "space_group": "P2_1/c", "share_of_atoms": 0.311, "formation_energy_eV_per_atom": -0.406, "structure_is_by_analogy": true}, {"formula": "Cs5Te3", "space_group": "I4/m", "share_of_atoms": 0.034, "formation_energy_eV_per_atom": -1.231, "structure_is_from": "the Materials Project"}], "energy_above_that_mixture_meV_per_atom": 12}, "structure": {"cell": {"a": 20.424, "b": 4.004, "c": 9.095, "beta": 104.03}, "sites": [["Cs", "2a", 0, 0, 0], ["Rh", "2d", 0, 0.5, 0.5], ["Rh", "4i", 0.161, 0, 0.4831], ["Rh", "4i", 0.2037, 0, 0.8199], ["Te", "4i", 0.0725, 0, 0.6504], ["Te", "4i", 0.2624, 0, 0.347], ["Te", "4i", 0.3232, 0, 0.0116], ["Te", "4i", 0.4082, 0, 0.6633]], "relaxed_in": "r²SCAN+rVV10", "before_relaxation": {"source": "a calculated one from the Alexandria database", "space_group": "C2/m", "cell": {"a": 20.715, "b": 4.073, "c": 9.145, "beta": 104.21}, "sites": [["Cs", "2a", 0, 0, 0], ["Rh", "2d", 0, 0.5, 0.5], ["Rh", "4i", 0.1609, 0, 0.4821], ["Rh", "4i", 0.2032, 0, 0.8178], ["Te", "4i", 0.0726, 0, 0.6472], ["Te", "4i", 0.2632, 0, 0.3496], ["Te", "4i", 0.3214, 0, 0.0131], ["Te", "4i", 0.4079, 0, 0.6621]]}}, "notes_on_the_results": {"notes": ["Through its 6 Te, Rh1 shares edges with 6 Rh, and corners with 4 Rh (Rh–Te–Rh 129°). Through its 6 Te, Rh2 shares a face with 1 Rh, edges with 6 Rh, and corners with 4 Rh (Rh–Te–Rh 127 to 131°). Through its 6 Te, Rh3 shares a face with 1 Rh, edges with 4 Rh, and corners with 6 Rh (Rh–Te–Rh 127 to 131°). That count leaves out Cs.", "The relaxed crystal is itself among the listed phases, one from Alexandria.", "No lower state came from starting with parallel spins."], "on_the_method": {"known_error": "On compounds with a large volume per atom in our tests, it missed measured formation enthalpies by 0.06 eV per atom and volumes by 1.7% on average. Its competing phases and elements may have used any of our builds. Put on one zero, their energies agreed within 0.13 meV per atom in nine of ten, but about one magnetic run in fifty ended in another state."}}, "run_times": {"relaxation_and_ground_state": ["The learned potential PET-MAD, first guess at the structure, which DFT may not use (14 atoms): 8 s on 4 vCPUs (AMD EPYC).", "r²SCAN+rVV10 single point, 5 runs (14 atoms): from 7 s (96 k-points, spin-polarised, light settings) to 24 s (288 k-points) on 16 vCPUs, summing to 54 s.", "r²SCAN+rVV10 relaxation (14 atoms, 108 k-points, 6 steps): 31 s on 16 vCPUs (Intel Xeon).", "r²SCAN+rVV10 single point with band energies (14 atoms, 144 k-points, bands at 204 k-points): 44 s on 16 vCPUs (Intel Xeon).", "r²SCAN+rVV10 single point with density of states (14 atoms, 80 k-points, 640-point k-mesh for the density of states): 24 s on 16 vCPUs (Intel Xeon).", "r²SCAN+rVV10+SOC single point with density of states (14 atoms, 80 k-points, 640-point k-mesh for the density of states): 2.1 min on 16 vCPUs (Intel Xeon).", "Together these used 75 vCPU-minutes."]}}